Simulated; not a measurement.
{"formula": "CaCr(PO4)2", "space_group": "P-3", "property": "relaxed structure and formation energy", "method": {"name": "r²SCAN+U (U = 1 eV on Cr)", "program": "dft", "known_error": "On oxides and halides with a U in our tests, it missed measured formation enthalpies by 0.03 eV per atom and volumes by 1% on average. Its competing phases and elements may have used any of our builds. Put on one zero, their energies agreed within 0.13 meV per atom in nine of ten, but about one magnetic run in fifty ended in another state."}, "notes": ["A learned potential took the relaxation's first steps, and DFT finished it. No distortion of lower symmetry was looked for, except any that an order of spins or orbitals brings, so the crystal may be unstable against one.", "The hull is built from a list of measured and predicted phases of these elements, in the same method. Most of those were relaxed by a learned potential and then loosely by DFT, which in a few left the potential's cell as it was.", "The energies of the metals with a U, and of O₂, F₂ and Cl₂, each have a shift that is fitted to measured formation enthalpies.", "A label such as O1 counts that element's sites, in the structure's order.", "The formation energy is relative to fcc Ca, Cr's fitted energy, black P (measured enthalpies usually start from red P or else from white P, which lies higher) and O₂'s fitted energy.", "r²SCAN+U can choose the wrong magnetic order, or give one to a crystal that really has none."], "caution": "Some of these results are doubtful; see the notes after them.", "values": {"formation_energy_eV_per_atom": -2.58, "energy_above_hull_meV_per_atom": 74, "band_gap_eV": 0.41, "gap_is_direct": false, "least_direct_gap_eV": 0.71, "density_g_per_cm3": 3.45, "volume_Å3_per_atom": 11.32, "magnetic_order": "ferromagnetic", "kind_of_order_is_decided_in_this_method": false, "net_moment_μB_per_formula_unit": 2.0, "dimensions_of_bonding": 3, "is_polar": false, "nearest_neighbours_Å": {"P–O": 1.51, "Cr–O": 1.89, "Ca–O": 2.72}, "neighbours": {"Ca": "12 O (6 at 2.72 and 6 at 2.77 Å) [CaO₁₂ cuboctahedron]", "Cr": "6 O at 1.89 Å [CrO₆ octahedron, angles 86 to 94°]", "P": "4 O (1 at 1.51 and 3 at 1.54 Å)", "O1": "1 P at 1.51 Å and 3 Ca at 2.77 Å", "O2": "1 P at 1.54 Å, 1 Cr at 1.89 Å (P–O–Cr 139°) and 1 Ca at 2.72 Å"}, "shortest_distances_of_other_pairs_Å": {"Ca–Cr": 3.43}, "lowest_mixture_of_other_formulas": [{"formula": "CrPO4", "space_group": "Imma", "share_of_atoms": 0.5, "formation_energy_eV_per_atom": -2.47, "structure_is_from": "the Materials Project"}, {"formula": "Ca2P2O7", "space_group": "P4_1", "share_of_atoms": 0.458, "formation_energy_eV_per_atom": -3.098}, {"formula": "O2", "share_of_atoms": 0.042}], "energy_above_that_mixture_meV_per_atom": 74}, "structure": {"cell": {"a": 4.781, "c": 6.858}, "sites": [["Ca", "1a", 0, 0, 0], ["Cr", "1b", 0, 0, 0.5], ["P", "2d", "1/3", "2/3", 0.2584], ["O", "2d", "1/3", "2/3", 0.0387], ["O", "6g", 0.0574, 0.3377, 0.3309]], "relaxed_in": "r²SCAN+U (U = 1 eV on Cr)", "before_relaxation": {"source": "a calculated one from the Alexandria database", "space_group": "P-3", "cell": {"a": 4.87, "c": 6.972}, "sites": [["Ca", "1a", 0, 0, 0], ["Cr", "1b", 0, 0, 0.5], ["P", "2d", "1/3", "2/3", 0.2583], ["O", "2d", "1/3", "2/3", 0.04], ["O", "6g", 0.064, 0.3383, 0.3292]]}}, "notes_on_the_results": {"notes": ["In a separate calculation of its elastic constants at 0 K, a strain lowered the structure's energy, so it came out mechanically unstable. These values are for it undistorted.", "Through its 12 O, Ca shares faces with 2 Cr, and edges with 6 Ca and 6 P. Through its 6 O, Cr shares faces with 2 Ca, and corners with 6 P. Through its 4 O, P shares edges with 3 Ca, and corners with 3 Cr.", "Another structure of this formula, one from Alexandria in space group C2/m, lies 61 meV per atom below the crystal. That structure has a formation energy of −2.642 eV per atom and 11.7 Å³ per atom, and is listed with 12 atoms in its primitive cell. On its own mesh of k-points, that structure's gap is 0.3 eV in r²SCAN+U (a full calculation may find another magnetic order, and a gap that differs by about 1 eV).", "The magnetic order is undecided, since the lowest states are too close to rank with confidence.", "The gap depends on the order: in r²SCAN+U and on the same k-points, another state, with opposed spins and no net moment, has a gap that is 0.05 eV wider.", "Occupations of the d shells' natural orbitals, out of 1 for each spin, with U = 1 eV on Cr: Cr, majority 0.97 × 2, 0.40, 0.37 × 2 and minority 0.30 × 2, 0.19, 0.12 × 2.", "The electrons with a U may settle in several states, and this is the lowest that a search found in this cell.", "The band gap is indirect, from L to Γ. Both edges of the gap belong to the majority spin. The least direct gap within one spin lies at a point near k = (0.06, −0.03, 0.24). Here k is in the reciprocal axes of the conventional cell.", "In our tests on oxides of tetravalent or pentavalent Cr, so narrow a gap in r²SCAN with a U was typically a quarter of HSE06's. So it may be several times too narrow, though the only one that we could set against measurement was too wide."]}, "run_times": {"relaxation_and_ground_state": ["The learned potential PET-OMat, first guess at the structure, which DFT may not use (12 atoms): 8 s on 4 vCPUs (AMD EPYC).", "r²SCAN+U single point, 17 runs: from 6 s (12 atoms, 81 k-points, light settings) to 28 s (12 atoms, 81 k-points, spin-polarised) on 4 vCPUs (Intel Xeon), summing to 4.5 min.", "r²SCAN+U single point, 9 runs (spin-polarised): from 7 s (24 atoms, 75 k-points, light settings) to 41 s (48 atoms, 36 k-points, light settings) on 16 vCPUs, summing to 2.3 min.", "r²SCAN+U search for the lowest filling of the orbitals, 2 runs (12 atoms, 18 k-points, spin-polarised, light settings): 13 to 34 s each on 4 vCPUs (Intel Xeon).", "r²SCAN+U relaxation (12 atoms, 144 k-points, spin-polarised, 7 steps): 15 s on 16 vCPUs (Intel Xeon).", "r²SCAN+U single point with band energies, 4 runs (12 atoms, 294 k-points, spin-polarised): from 8 s (bands at 21 k-points) to 29 s (bands at 189 k-points) on 16 vCPUs, summing to 67 s.", "Together these used 80 vCPU-minutes."]}}